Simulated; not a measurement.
{"formula": "MgIn2O4", "space_group": "Fd-3m", "property": "effective masses", "method": {"name": "r²SCAN without spin–orbit coupling or phonons, as the bare bands' conductivity masses, averaged over each edge's carriers at 300 K", "program": "The DFT code and BoltzTraP2 26.3.1", "known_error": "We have no test on bands as narrow as its holes', whose masses depend strongly on the functional, and whose real carriers often hop as small polarons, while in our tests the electrons' masses of 12 semiconductors were 8% off HSE06's."}, "notes": ["The distance to the next band is the least at one k-point, among the states within 0.1 eV of the edge.", "The remaining notes are on the crystal's structure and ground state.", "The gap in r²SCAN is typically 20 to 30% too narrow, by our tests."], "caution": "The crystal's structure or ground state is in some doubt; see the notes after the results.", "values": {"electron_mass_mₑ": 0.28, "electron_density_of_states_mass_mₑ": 0.28, "effective_density_of_conduction_states_at_300_K_per_cm3": 3.7e+18, "conduction_bottom_at": "Γ", "distance_to_the_next_conduction_band_eV": 3.68, "hole_mass_mₑ": 3.6, "hole_density_of_states_mass_mₑ": 9.1, "effective_density_of_valence_states_at_300_K_per_cm3": 6.9e+20, "valence_top_at": "Γ", "distance_to_the_next_valence_band_eV": 0.0}, "structure": {"origin_choice": 2, "cell": {"a": 8.944}, "sites": [["Mg", "8a", 0.125, 0.125, 0.125], ["In", "16d", 0.5, 0.5, 0.5], ["O", "32e", 0.2561, 0.2561, 0.2561]], "relaxed_in": "r²SCAN", "starting_structure": "a calculated one from the Alexandria database"}, "ground_state": {"method": "r²SCAN", "program": "dft", "energy_above_hull_meV_per_atom": 39, "magnetic_order": "none"}, "notes_on_the_results": {"notes": ["Three bands meet at the valence top.", "The remaining notes are on the crystal's structure and ground state.", "Another structure of this formula, one from the Materials Project in space group Imma, lies 6 meV per atom below the crystal."]}, "run_times": {"this_property": ["r²SCAN single point with band energies, 2 runs (14 atoms, 4×4×4 k-mesh): 7 s (bands at 20 k-points) and 12 s (bands at 66 k-points) on 4 vCPUs (AMD EPYC).", "r²SCAN single point with band energies, 4 runs (14 atoms, 4×4×4 k-mesh): from 11 s (bands at 112 k-points) to 15 s (bands at 320 k-points) on 16 vCPUs (AMD EPYC), summing to 49 s.", "BoltzTraP2, band interpolation and Boltzmann transport (14 atoms, 6 bands, 417 irreducible k-points): 21 s on 4 vCPUs (AMD EPYC).", "Together these used 16 vCPU-minutes."]}}